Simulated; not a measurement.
{"formula": "BiInTeO6", "space_group": "P-31c", "property": "elastic stiffness", "method": {"name": "r²SCAN, from the stresses under strains of about 1% with the atoms relaxed, at 0 K", "program": "dft", "known_error": "In our tests of r²SCAN on semiconductors and insulators without moments, the bulk modulus was typically 6% from the measured one (167 crystals), and the shear modulus 4%, mostly too high (57)."}, "notes": ["The constants are the independent ones, in Voigt's notation, with x along a and y in the plane of a and b.", "The first three moduli are a polycrystal's, as Hill's means of Reuss's and Voigt's bounds, and they give the sound speeds and the Debye temperature. The hydrostatic bulk modulus is a single crystal's, in the limit of zero pressure. The minimum conductivity is Cahill's estimate of what vibrations alone would carry in the same solid fully disordered, at high temperature, and isn't the crystal's.", "An elastically stable crystal can still have unstable vibrations.", "The values leave out spin–orbit coupling.", "The remaining notes are on the crystal's structure and ground state.", "With spin–orbit coupling a gap in r²SCAN is usually too narrow, so it needn't be nearer the real one than the gap without."], "structure": {"cell": {"a": 5.42, "c": 9.764}, "sites": [["Bi", "2b", 0, 0, 0], ["In", "2c", "1/3", "2/3", 0.25], ["Te", "2d", "2/3", "1/3", 0.25], ["O", "12i", 0.0312, 0.378, 0.6386]], "relaxed_in": "r²SCAN", "starting_structure": "a calculated one from the Alexandria database"}, "values": {"bulk_modulus_GPa": 138, "shear_modulus_GPa": 61.9, "young_modulus_GPa": 162, "poisson_ratio": 0.31, "elastically_stable": true, "elastic_constants_GPa": {"C11": 259, "C12": 130, "C13": 95.6, "C33": 150, "C44": 72.3, "C15": 18.2}, "density_g_per_cm3": 7.32, "hydrostatic_bulk_modulus_GPa": 131, "bulk_modulus_bounds_GPa": [131, 146], "shear_modulus_bounds_GPa": [58.9, 64.9], "universal_anisotropy_index": 0.63, "bulk_over_shear_modulus": 2.23, "young_moduli_along_x_y_z_GPa": [165, 165, 103], "linear_compressibilities_along_x_y_z_per_TPa": [1.35, 1.35, 4.95], "longitudinal_sound_speed_km_per_s": 5.49, "transverse_sound_speed_km_per_s": 2.91, "mean_sound_speed_km_per_s": 3.25, "debye_temperature_K": 403, "minimum_lattice_thermal_conductivity_W_per_m_K": 1.1}, "ground_state": {"method": "r²SCAN", "program": "dft", "energy_above_hull_meV_per_atom": 22, "magnetic_order": "none"}, "notes_on_the_results": {"notes": ["The remaining notes are on the crystal's structure and ground state.", "Without spin–orbit coupling, a wide gap in r²SCAN of an oxide of Bi is typically within about 10% of the measured edge of absorption."]}, "run_times": {"this_property": ["r²SCAN relaxation in a fixed cell for the elastic constants, 3 runs (18 atoms, 75 k-points): from 8 s (2 steps) to 19 s (4 steps) on 16 vCPUs (AMD EPYC), summing to 38 s.", "r²SCAN relaxation in a fixed cell for the elastic constants, 2 runs (18 atoms, 75 k-points, 5 steps): 23 to 52 s each on 4 vCPUs (Intel Xeon).", "Together these used 15 vCPU-minutes."]}}